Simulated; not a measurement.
{"formula": "RbKNbCl6", "space_group": "P-31c", "property": "orbital make-up of the electronic states", "method": {"name": "r²SCAN+rVV10, with Löwdin's projections of the states", "program": "our DFT code", "known_error": "In our tests on 61 crystals, our DFT code and VASP agreed within 0.05 eV on a centre and 1 point on a share nine times in ten, but another choice of orbitals often changes a share by 10 to 60% of itself, and typically moves a centre by 0.1 eV, or by 0.3 for an early metal's d and 0.7 for a metal's p."}, "notes": ["Our DFT code projects the states on free atoms' orbitals, made orthogonal by Löwdin's method, and our own script averages over energy, so counts and shares are approximate.", "A shell's centre is the mean energy of the middle 80% of its filled states, over all its element's atoms, and its marks are the means around their 10% and 90% points. Its count includes its share of the bonds, so a formally empty shell has one too.", "Energies are from the valence-band top, and states are counted down to −17 eV. A shell may have gaps between its marks, so its centre is a mean and needn't be a level. Weight in a distant band can pull a mark far out, and the centre too.", "The shares of the highest filled and the lowest empty state are means over any states that are degenerate with them. Those within 0.3 eV can differ, since a flatter band nearby can outweigh that state.", "The rest of the states lies in shells that aren't named, such as most elements' outer s, or in no orbital, as between the atoms. Most metals' empty p shells aren't projected on, so their neighbours' counts and shares take in part of that weight.", "These states are calculated without spin–orbit coupling, which would split Rb 4p.", "The remaining notes are on the crystal's structure and ground state.", "Without a U, the gap in r²SCAN+rVV10 of a compound with moments on an open d shell can be several times too narrow.", "r²SCAN+rVV10 can choose the wrong magnetic order, or give one to a crystal that really has none."], "caution": "The crystal's structure or ground state is in some doubt; see the notes after the results.", "values": {"filled_shells": {"Rb 4p": {"electrons_per_atom": 6.0, "centre_eV": -10.91, "lower_mark_eV": -10.9, "upper_mark_eV": -10.9}, "K 3p": {"electrons_per_atom": 6.0, "centre_eV": -13.63, "lower_mark_eV": -13.7, "upper_mark_eV": -13.6}, "Nb 4d": {"electrons_per_atom": 3.5, "centre_eV": null, "lower_mark_eV": null, "upper_mark_eV": -0.1}, "Cl 3p": {"electrons_per_atom": 5.5, "centre_eV": -3.75, "lower_mark_eV": -5.1, "upper_mark_eV": -2.7}}, "shares_within_0.3_eV_of_the_valence_band_top_percent": {"Nb 4d": 68, "Cl 3p": 27, "the rest": 5}, "shares_within_0.3_eV_of_the_conduction_band_bottom_percent": {"Nb 4d": 72, "Cl 3p": 23, "the rest": 5}, "shares_of_the_highest_filled_state_percent": {"Nb 4d": 66, "Cl 3p": 30, "the rest": 4}, "shares_of_the_lowest_empty_state_percent": {"Nb 4d": 72, "Cl 3p": 22, "the rest": 6}, "other_spins_edge_below_the_valence_band_top_eV": 2.48, "other_spins_edge_above_the_conduction_band_bottom_eV": 0.44, "top_and_bottom_have_opposite_spins": false}, "structure": {"cell": {"a": 7.506, "c": 11.854}, "sites": [["Rb", "2b", 0, 0, 0], ["K", "2c", "1/3", "2/3", 0.25], ["Nb", "2d", "2/3", "1/3", 0.25], ["Cl", "12i", 0.0674, 0.4064, 0.6312]], "relaxed_in": "r²SCAN+rVV10", "starting_structure": "a calculated one from the Alexandria database"}, "ground_state": {"method": "r²SCAN+rVV10", "program": "our DFT code", "energy_above_hull_meV_per_atom": 74, "magnetic_order": "ferromagnetic", "kind_of_order_is_decided_in_this_method": false}, "notes_on_the_results": {"notes": ["Part of Nb 4d lies far down, among the s bands, which pull its lower mark down to −11.2 eV, and can pull its centre too, which comes out at −4.41 eV, so neither is given as a value.", "The highest energy at which Rb 4p holds most of the states is −10.84 eV, and the next band begins 5.25 eV above that. The highest energy at which K 3p holds most of the states is −13.59 eV, and the next band begins 2.65 eV above that.", "The remaining notes are on the crystal's structure and ground state.", "The magnetic order is undecided, since the lowest states are too close to rank with confidence. The spins lie 7.3 Å or more apart and hardly couple, so they would be paramagnetic at all but the lowest temperatures.", "A distortion to a lower symmetry strains the crystal by up to 0.3% and shifts atoms by up to 0.04 Å, which is averaged out in the structure that is given."]}, "run_times": {"this_property": ["Our DFT code, r²SCAN+rVV10 single point with density of states (18 atoms, 75 k-points, 405-point k-mesh for the density of states, spin-polarised): 2.2 min on 16 vCPUs (Intel Xeon)."]}}